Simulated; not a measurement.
{"formula": "FeRu5Ga6", "space_group": "Immm", "property": "Bader charges", "method": {"name": "r²SCAN, with Bader's analysis of the density", "program": "our DFT code", "known_error": "In our tests on over 100 crystals, our DFT code's and VASP's mean charges of an element differed by 0.01 e in the median, and by about 0.3 e at most, in perchlorates, where our DFT code's match a calculation with all the electrons."}, "notes": ["A Bader charge is not an oxidation state: in a salt it's usually smaller, and in an alloy it also counts how the atoms share the space.", "Our own script averages the atoms' charges, and gives any maximum of the density on a bond between two like atoms of a non-metal or metalloid to those atoms.", "Electrons between the atoms, as in an electride, count as an atom's unless the density has a maximum there.", "The remaining notes are on the crystal's structure and ground state.", "r²SCAN puts the magnetic metals Cr, Fe and Co too low in energy beside many of their compounds, so one that has been made can seem unstable, most of all where that element is among its competing phases.", "r²SCAN can give a metal moments that are too large, or that the real one lacks, and can choose the wrong order."], "caution": "The crystal's structure or ground state is in some doubt; see the notes after the results.", "values": {"mean_charges_e": {"Fe": 0.38, "Ru": -0.65, "Ga": 0.48}, "mean_basin_volumes_Å3": {"Fe": 12.0, "Ru": 16.6, "Ga": 11.3}}, "structure": {"cell": {"a": 4.208, "b": 6.096, "c": 12.669}, "sites": [["Fe", "2a", 0, 0, 0], ["Ru", "2d", 0.5, 0, 0.5], ["Ru", "4i", 0, 0, 0.3294], ["Ru", "4j", 0.5, 0, 0.1502], ["Ga", "4h", 0, 0.2292, 0.5], ["Ga", "8l", 0, 0.2598, 0.1719]], "relaxed_in": "r²SCAN", "starting_structure": "a calculated one from the Alexandria database"}, "ground_state": {"method": "r²SCAN", "program": "our DFT code", "energy_above_hull_meV_per_atom": 32, "magnetic_order": "antiferromagnetic", "kind_of_order_is_decided_in_this_method": false}, "notes_on_the_results": {"notes": ["The remaining notes are on the crystal's structure and ground state.", "The magnetic order is undecided, since the lowest states are too close to rank with confidence."]}, "run_times": {"this_property": ["Our DFT code, r²SCAN single point with Bader charges (24 atoms, 270 k-points, spin-polarised): 97 s on 16 vCPUs (AMD EPYC)."]}}